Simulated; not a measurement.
{"formula": "Ti3Pd5", "space_group": "P4/mmm", "property": "phonon spectrum", "method": {"name": "harmonic phonons by finite displacements in r²SCAN", "program": "Our DFT code for the forces and phonopy 4.13 for the interpolation, with our own scripts for the force constants and sums", "known_error": "In our tests of r²SCAN, 11 of 136 crystals with a measured structure had an imaginary mode, and in 7 crystals whose lowest mode was at 20i to 73i cm⁻¹, VASP's lay within 9 cm⁻¹ of it."}, "notes": ["The force constants are from frozen waves at 6 distinct wavevectors, on a superlattice that is at least 6 Å across.", "The electrons are smeared by 0.15 eV, which weakens any anomaly that comes from the Fermi surface.", "The zone's boundary is listed only where a wave doubles the cell.", "In a metal an imaginary mode can depend on the functional: in our test on a compound without moments, one of about 70i cm⁻¹ in r²SCAN was a real 75 in PBEsol.", "The k-points can move a metal's low modes far: in our tests a denser mesh raised one by half in one metal, and made a large imaginary one real in another.", "The dispersion's lines are in the reciprocal axes of the conventional cell, and run from Γ up to the wave that doubles the primitive cell. A point with * is interpolated, which is least sure for the lowest branches, and can make a real mode imaginary. On a superlattice under 10 Å across, a low mode with * can be off by half or more, as one was in our test of HfVGe.", "A negative frequency is an imaginary one."], "caution": "Some of these results are doubtful; see the notes after them.", "structure": {"cell": {"a": 3.275, "c": 11.453}, "sites": [["Ti", "1a", 0, 0, 0], ["Ti", "2h", 0.5, 0.5, 0.3629], ["Pd", "1b", 0, 0, 0.5], ["Pd", "2g", 0, 0, 0.2579], ["Pd", "2h", 0.5, 0.5, 0.1195]], "relaxed_in": "r²SCAN", "starting_structure": "a calculated one from the Materials Project"}, "values": {"has_imaginary_modes": true, "most_imaginary_frequency_cm-1": -47, "most_imaginary_at": "M", "highest_frequency_cm-1": 297, "optical_frequencies_at_gamma_cm-1": [64, 64, 78, 78, 124, 127, 127, 136, 136, 137, 184, 184, 187, 187, 190, 190, 194, 197, 199, 238, 263], "frequencies_at_zone_boundary_cm-1": {"M": [-47, -47, 40, 40, 56, 56, 102, 112, 146, 146, 151, 151, 152, 169, 177, 177, 186, 215, 245, 245, 248, 248, 248, 248], "A": [-42, -42, 27, 27, 61, 61, 106, 111, 147, 147, 147, 150, 150, 169, 180, 180, 186, 213, 245, 245, 248, 248, 249, 249], "Z": [34, 34, 41, 41, 73, 75, 91, 91, 123, 123, 137, 137, 158, 184, 184, 185, 185, 186, 191, 191, 203, 214, 216, 266], "R": [45, 60, 67, 81, 86, 104, 105, 117, 118, 118, 143, 156, 158, 170, 171, 179, 185, 186, 193, 206, 217, 270, 285, 296], "X": [46, 60, 61, 78, 94, 104, 117, 118, 118, 121, 126, 142, 171, 175, 175, 179, 183, 185, 193, 198, 220, 270, 285, 297]}, "dispersion_cm-1": {"(ζ, 0, 0)": {"ζ = 0": [0, 0, 0, 64, 64, 78, 78, 124, 127, 127, 136, 136, 137, 184, 184, 187, 187, 190, 190, 194, 197, 199, 238, 263], "ζ = 1/8*": [28, 39, 56, 68, 70, 75, 77, 119, 126, 128, 133, 134, 149, 184, 185, 186, 187, 188, 195, 200, 207, 213, 233, 257], "ζ = 1/4*": [57, 66, 66, 67, 82, 85, 88, 116, 122, 124, 127, 142, 160, 180, 181, 185, 185, 187, 197, 217, 235, 238, 239, 250], "ζ = 3/8*": [53, 61, 63, 78, 94, 98, 104, 117, 119, 121, 122, 146, 169, 174, 178, 181, 185, 186, 196, 201, 226, 260, 272, 283], "ζ = 1/2": [46, 60, 61, 78, 94, 104, 117, 118, 118, 121, 126, 142, 171, 175, 175, 179, 183, 185, 193, 198, 220, 270, 285, 297]}, "(ζ, ζ, 0)": {"ζ = 0": [0, 0, 0, 64, 64, 78, 78, 124, 127, 127, 136, 136, 137, 184, 184, 187, 187, 190, 190, 194, 197, 199, 238, 263], "ζ = 1/8*": [39, 42, 68, 71, 76, 76, 80, 114, 124, 132, 134, 138, 149, 179, 182, 194, 197, 200, 203, 205, 207, 213, 229, 252], "ζ = 1/4*": [46, 57, 65, 67, 68, 87, 94, 103, 116, 142, 144, 146, 153, 177, 183, 187, 203, 225, 225, 227, 229, 231, 235, 236], "ζ = 3/8*": [-24, 21, 51, 60, 62, 65, 99, 111, 125, 143, 146, 149, 158, 174, 181, 181, 189, 217, 243, 243, 244, 245, 245, 246], "ζ = 1/2": [-47, -47, 40, 40, 56, 56, 102, 112, 146, 146, 151, 151, 152, 169, 177, 177, 186, 215, 245, 245, 248, 248, 248, 248]}, "(0, 0, ζ)": {"ζ = 0": [0, 0, 0, 64, 64, 78, 78, 124, 127, 127, 136, 136, 137, 184, 184, 187, 187, 190, 190, 194, 197, 199, 238, 263], "ζ = 1/8*": [9, 9, 20, 61, 61, 81, 81, 117, 126, 126, 136, 136, 143, 184, 184, 186, 186, 190, 190, 194, 195, 201, 236, 263], "ζ = 1/4*": [19, 19, 39, 54, 54, 85, 85, 104, 125, 125, 136, 136, 151, 184, 184, 186, 186, 191, 191, 191, 199, 203, 230, 265], "ζ = 3/8*": [28, 28, 46, 46, 57, 89, 89, 90, 123, 123, 137, 137, 156, 184, 184, 185, 185, 188, 191, 191, 202, 208, 223, 266], "ζ = 1/2": [34, 34, 41, 41, 73, 75, 91, 91, 123, 123, 137, 137, 158, 184, 184, 185, 185, 186, 191, 191, 203, 214, 216, 266]}}, "density_of_states": {"bin_width_cm-1": 20, "percent_of_modes": [0, 2, 7, 12, 6, 8, 10, 8, 7, 14, 8, 7, 7, 3, 1], "percent_imaginary": 0.9}, "mean_frequency_cm-1": null, "zero_point_energy_meV_per_atom": null, "vibrational_entropy_J_per_K_mol_atoms": null, "isochoric_heat_capacity_J_per_K_mol_atoms": null}, "ground_state": {"method": "r²SCAN", "program": "our DFT code", "energy_above_hull_meV_per_atom": 0, "magnetic_order": "none"}, "notes_on_the_results": {"notes": ["The imaginary modes weren't calculated again with more k-points, although too few can make one where the bands are steep.", "There are imaginary modes at 2 of the 6 wavevectors that were calculated. The lowest calculated mode is 47i cm⁻¹ at M. It has 94% of its kinetic energy on Pd, and moves the atoms mostly perpendicular to c. Pd moves furthest. So the crystal, as calculated, would distort at 0 K, unless zero-point motion prevents it. Heat can make such a structure stable, which harmonic phonons can't show.", "The sums over the modes don't count as values, since they need every mode to be real. With every imaginary mode, which is 0.9% of all, taken as a real one of the same size, the sums over the zone give a mean frequency of 151 cm⁻¹, a zero-point energy of 28.1 meV per atom, and at 298 K an entropy of 36.7 and a heat capacity of 23.7 J/(K·mol of atoms)."]}, "run_times": {"this_property": ["Our DFT code, r²SCAN single point (8 atoms, 1,024 k-points): 19 s on 4 vCPUs (AMD EPYC).", "Our DFT code, r²SCAN single point, 28 runs: from 25 s (8 atoms, 1,024 k-points) to 1.7 min (16 atoms, 512 k-points) on 16 vCPUs, summing to 28 min.", "phonopy, phonon spectrum and thermal properties from given force constants (8 atoms): 1 s on 4 vCPUs (AMD EPYC).", "phonopy, phonon density of states from given force constants (8 atoms): 1 s on 4 vCPUs (AMD EPYC).", "phonopy, phonon dispersion from given force constants (8 atoms): 1 s on 4 vCPUs (AMD EPYC).", "Together these used 7.5 vCPU-hours."]}}